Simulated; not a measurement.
{"formula": "Ni2FeAsO6", "space_group": "R3", "property": "effective masses", "method": {"name": "r²SCAN+U without spin–orbit coupling or phonons, as the bare bands' conductivity masses, averaged over each edge's carriers at 300 K", "program": "The DFT code and BoltzTraP2 26.3.1"}, "notes": ["A carrier's mass is the harmonic mean over directions.", "The distance to the next band is the least at one k-point, among the states within 0.1 eV of the edge.", "The moments are held in their order, which a real crystal may have lost at 300 K. Another order, even of nearly the same energy, can halve or double a heavy mass.", "Values are capped at 50 mₑ. A heavier mass is only rough, and the interpolation's noise can make it far too light.", "These masses can depend strongly on the U, and with the same U two codes differed by a quarter in one of our tests. Real carriers in such a crystal may hop as small polarons, which are left out.", "The remaining notes are on the crystal's structure and ground state.", "In our tests on oxides, the gap in r²SCAN with a U missed measured ones by 0.5 eV on average, and was about as often too wide as too narrow.", "r²SCAN+U can choose the wrong magnetic order, or give one to a crystal that really has none."], "caution": "Some of these results are doubtful; see the notes after them.", "structure": {"cell": {"a": 4.999, "c": 13.476}, "sites": [["Ni", "3a", 0, 0, 0], ["Ni", "3a", 0, 0, 0.4916], ["Fe", "3a", 0, 0, 0.2058], ["As", "3a", 0, 0, 0.6962], ["O", "9b", 0.0045, 0.3729, 0.4297], ["O", "9b", 0.0498, 0.6813, 0.2712]], "relaxed_in": "r²SCAN+U (U = 2.4 eV on Ni and 2.5 eV on Fe)", "starting_structure": "a calculated one from the Alexandria database"}, "values": {"electron_mass_mₑ": 12, "electron_masses_by_direction_mₑ": {"in the ab plane": 8.2, "along c": "over 50"}, "electron_density_of_states_mass_mₑ": 18, "effective_density_of_conduction_states_at_300_K_per_cm3": 1.9e+21, "distance_to_the_next_conduction_band_of_its_spin_eV": 0.08, "hole_mass_mₑ": 6.9, "hole_masses_by_direction_mₑ": {"in the ab plane": 4.9, "along c": 34}, "hole_density_of_states_mass_mₑ": 13, "effective_density_of_valence_states_at_300_K_per_cm3": 1.2e+21, "distance_to_the_next_valence_band_of_its_spin_eV": 0.0}, "ground_state": {"method": "r²SCAN+U", "program": "dft", "energy_above_hull_meV_per_atom": 53, "magnetic_order": "antiferromagnetic"}, "notes_on_the_results": {"notes": ["Electrons: 8.20 mₑ in the ab plane and 110 along c, with a harmonic mean of 11.9. Their density-of-states mass, with all bands and valleys, is 18.0 mₑ. At the edge's own wavevector, the next band of its spin lies 0.17 eV higher. Among the states within 0.1 eV of the edge, that vertical distance falls to about 0.08 eV.", "The magnetic cell is twice as large as the crystal's primitive cell. That folds the bands, so the next band can be the same one, brought from another wavevector."], "on_the_method": {"known_error": "We have no test on magnets or on bands as narrow as its electrons' and holes', whose masses depend strongly on the functional and the U, and whose real carriers often hop as small polarons."}}, "run_times": {"this_property": ["r²SCAN+U single point with band energies, 5 runs (20 atoms, 242 k-points, spin-polarised): from 17 s (bands at 2 k-points) to 1.7 min (bands at 320 k-points) on 16 vCPUs (AMD EPYC), summing to 5.0 min.", "BoltzTraP2, band interpolation and Boltzmann transport (20 atoms, 14 bands, 302 irreducible k-points): 6 s on 4 vCPUs (AMD EPYC).", "Together these used 80 vCPU-minutes."]}}